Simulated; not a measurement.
{"formula": "ScGa2", "space_group": "Imma", "property": "plasma frequency and Fermi velocity", "method": {"name": "r²SCAN", "program": "The DFT code and BoltzTraP2 26.3.1", "known_error": "In our tests on 28 metals, its plasma frequencies missed the measured ones by 13% in the median and were mostly too high, most of all in the magnets Fe and FeSn, at 1.7 and 2.6 times the measured."}, "notes": ["BoltzTraP2 interpolated the bands from 832 irreducible k-points. The sums over the Fermi surface are at 300 K, without spin–orbit coupling. The plasma frequency is Drude's, unscreened. All electrons are taken to have one mean free path λ, which isn't calculated. Correlations that make electrons heavier are left out."], "caution": "The crystal's structure or ground state is in some doubt; see the notes after the results.", "structure": {"cell": {"a": 4.072, "b": 6.608, "c": 7.895}, "sites": [["Sc", "4e", 0, 0.25, 0.0624], ["Ga", "8h", 0, 0.0473, 0.6581]], "relaxed_in": "r²SCAN", "starting_structure": "a measured one from the Crystallography Open Database"}, "values": {"plasma_frequency_eV": 4.33, "rms_fermi_velocity_1e5_m_per_s": 4.91, "resistivity_times_mean_free_path_1e-16_ohm_m2": 13.7, "lowest_plasma_frequency_eV": 4.01, "highest_plasma_frequency_eV": 4.85, "resistivity_times_mean_free_path_along_best_axis_1e-16_ohm_m2": 10.4, "resistivity_times_mean_free_path_along_worst_axis_1e-16_ohm_m2": 16.2}, "ground_state": {"method": "r²SCAN", "program": "dft", "energy_above_hull_meV_per_atom": 0, "magnetic_order": "none"}, "notes_on_the_results": {"notes": ["The plasma frequency is 4.85 eV along b, 4.08 along c and 4.01 along a, with a root mean square of 4.33.", "The resistivity times λ is 10.4 × 10⁻¹⁶ Ω m² along b, 16.2 along c and 16.2 along a, with a harmonic mean of 13.7.", "The remaining notes are on the crystal's structure and ground state.", "Learned potentials relaxed some other structures of this formula and put them higher, and DFT didn't calculate them, so one may still be lower."]}, "run_times": {"this_property": ["r²SCAN single point with band energies (6 atoms, 500 k-points, bands at 120 k-points): 19 s on 4 vCPUs (Intel Xeon).", "r²SCAN single point with band energies, 4 runs (6 atoms, 500 k-points): from 5 s (bands at 320 k-points) to 14 s (bands at 832 k-points) on 16 vCPUs, summing to 36 s.", "BoltzTraP2, band interpolation and Boltzmann transport, 3 runs (6 atoms, 4 bands): from 5 s (120 irreducible k-points) to 7 s (832 irreducible k-points) on 4 vCPUs (AMD EPYC), summing to 17 s.", "Together these used 12 vCPU-minutes."]}}